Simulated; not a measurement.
{"material": "amorphous B₂Ti₂O₇ on AlGaAs₂", "family": "amorphous insulators on silicon, germanium and other cubic channels", "design": {"channel": "AlGaAs2", "host": "B", "guest": "Ti", "share": 0.5, "nitrogen": 0}, "what": "one periodic stack of amorphous B₂Ti₂O₇ and AlGaAs₂(001), with two interfaces", "formula": "Al24Ga24Ti26As40B26O103", "method": "A stack is periodic, with two abrupt interfaces on AlGaAs₂(001), and has no native oxide, interlayer, hydrogen or fixed charge. Both of the channel's faces end in Al and Ga. The insulator has just enough extra anions to take the electrons of the faces' cut bonds. The channel is an unstrained, ordered cell of eight atoms, and not a random alloy. The insulator was melted and quenched between the faces by the learned potential PET-MAD, with every mass set to 25 u, under restraints that keep the channel whole, its back bonds free of anions, the anions apart and the film unpolarised. Then r²SCAN relaxed it for up to about eight steps at one k-point, with the channel's inner planes held, and lined up the two sides by the potentials at their atoms. The insulator's edges are medians over 6 cells of the glass alone, which PET-MAD quenched and r²SCAN relaxed. They are from PBE0 with 1/ε∞ of exact exchange, in one snapshot of PET-MAD's zero-point and 300 K vibrations. The channel's edges are HSE06's at r²SCAN's lattice, with the valence edge raised as spin–orbit coupling raises r²SCAN's. The code is our DFT code, but for the channel's lattice and spin–orbit shift and the glass's ε∞, which are VASP's.", "check_against_measurements": {"summary": "This method failed its check, against internal photoemission from one group on 12 channels and photoemission from seven groups on silicon. Between channels, a change in the insulator's conduction edge over the channel's valence edge was 0.68 eV off (root mean square), where 0.5 was allowed and predicting no change gives 0.70. A change of insulator was 0.69 eV off for electrons, against 0.64, and 0.87 for holes, against 0.92. Without silica, both were about twice as far off as predicting no change. Against internal photoemission, the conduction edges of insulators other than silica lay 0.5 eV too low on silicon, on average, and 0.5 eV too high on germanium. Barriers for holes were 0.7 eV too high on average, and Al₂O₃'s and HfO₂'s on silicon 0.9 to 2.3 eV too high. Nine of the alloy channels weren't compared, SiGe among them. The channel's gap, which the barrier for electrons subtracts, is unchecked, as are the density, the permittivity and the bonds.", "properties": {}}, "caveats": ["The potential feels no long-range field, and it sets where the ions near the interface end up, and so the interface's dipole. Melting eight pairs again in r²SCAN moved their mean barriers by up to 0.7 eV, and the standard errors leave that out.", "A stack has a gap if r²SCAN gives it over 0.3 eV at its one k-point. The others are averaged in, and the mean is unsound if they are the majority.", "By our own rule, a cell is partly crystallised if its cations' strongest Bragg peak is over half a perfect crystal's. Glassy ones have 0.15 to 0.4 of it, and some lie between.", "The hybrid's gaps of these glasses can miss those of real films by about 2 eV either way. Silica's is 9.9 eV against a measured 8.9 (Afanas'ev and Stesmans, 2000)."], "this_stack": {"electron_barrier_ev": -0.122, "hole_barrier_ev": 4.558, "r2scan_gap_at_one_k_point_ev": 0.335}, "mean_of_all_stacks": {"electron_barrier_ev": 0.359, "hole_barrier_ev": 4.077, "percent_with_a_gap": 90.0}, "partly_crystallised": false, "strongest_bragg_peak_of_the_cations": 0.147, "mean_atom_of_the_channel_faces": {"bonds_to_insulator_anions": 2.188, "bonds_to_insulator_cations": 0.125, "bonds_along_the_face": 0.0, "share_with_under_four_bonds": 0.0}, "largest_force_left_ev_angstrom": 0.125, "quench_ps": 13.8, "structure_from_learned_potential": {"lattice_angstrom": [[11.347, 0.0, 0.0], [0.0, 11.347, 0.0], [0.0, 0.0, 33.059]], "sites_fractional": [["Al", 0.9911, 0.9698, 0.4322], ["Ga", 0.2487, 0.2693, 0.4135], ["Al", 0.9859, 0.5011, 0.4376], ["Ga", 0.2855, 0.7651, 0.4155], ["Al", 0.4818, 0.975, 0.4352], ["Ga", 0.7817, 0.2758, 0.4175], ["Al", 0.4726, 0.4694, 0.4333], ["Ga", 0.7779, 0.7662, 0.4304], ["As", 0.1107, 0.3957, 0.3831], ["As", 0.3763, 0.1163, 0.3867], ["As", 0.1274, 0.8732, 0.3839], ["As", 0.3965, 0.615, 0.3826], ["As", 0.6209, 0.3786, 0.386], ["As", 0.8918, 0.1204, 0.3857], ["As", 0.6239, 0.8732, 0.3898], ["As", 0.8783, 0.623, 0.3874], ["Al", 0.0022, 0.2527, 0.3421], ["Ga", 0.2496, 0.0008, 0.3423], ["Al", 0.9998, 0.7467, 0.3434], ["Ga", 0.252, 0.5047, 0.3421], ["Al", 0.5003, 0.2464, 0.3437], ["Ga", 0.7498, 0.001, 0.3458], ["Al", 0.5097, 0.7536, 0.3428], ["Ga", 0.7503, 0.5043, 0.344], ["As", 0.1246, 0.125, 0.3003], ["As", 0.3754, 0.375, 0.3003], ["As", 0.1246, 0.625, 0.3003], ["As", 0.3754, 0.875, 0.3003], ["As", 0.6246, 0.125, 0.3003], ["As", 0.8754, 0.375, 0.3003], ["As", 0.6246, 0.625, 0.3003], ["As", 0.8754, 0.875, 0.3003], ["Al", 0.0, 0.0, 0.2574], ["Ga", 0.25, 0.25, 0.2574], ["Al", 0.0, 0.5, 0.2574], ["Ga", 0.25, 0.75, 0.2574], ["Al", 0.5, 0.0, 0.2574], ["Ga", 0.75, 0.25, 0.2574], ["Al", 0.5, 0.5, 0.2574], ["Ga", 0.75, 0.75, 0.2574], ["As", 0.1246, 0.375, 0.2145], ["As", 0.3754, 0.125, 0.2145], ["As", 0.1246, 0.875, 0.2145], ["As", 0.3754, 0.625, 0.2145], ["As", 0.6246, 0.375, 0.2145], ["As", 0.8754, 0.125, 0.2145], ["As", 0.6246, 0.875, 0.2145], ["As", 0.8754, 0.625, 0.2145], ["Al", 0.0, 0.25, 0.1716], ["Ga", 0.25, 0.0, 0.1716], ["Al", 0.0, 0.75, 0.1716], ["Ga", 0.25, 0.5, 0.1716], ["Al", 0.5, 0.25, 0.1716], ["Ga", 0.75, 0.0, 0.1716], ["Al", 0.5, 0.75, 0.1716], ["Ga", 0.75, 0.5, 0.1716], ["As", 0.1246, 0.125, 0.1287], ["As", 0.3754, 0.375, 0.1287], ["As", 0.1246, 0.625, 0.1287], ["As", 0.3754, 0.875, 0.1287], ["As", 0.6246, 0.125, 0.1287], ["As", 0.8754, 0.375, 0.1287], ["As", 0.6246, 0.625, 0.1287], ["As", 0.8754, 0.875, 0.1287], ["Al", 0.0065, 0.9952, 0.085], ["Ga", 0.2497, 0.2526, 0.0837], ["Al", 0.005, 0.4977, 0.0854], ["Ga", 0.2444, 0.7563, 0.0879], ["Al", 0.5025, 0.9958, 0.0847], ["Ga", 0.7539, 0.244, 0.086], ["Al", 0.4948, 0.5032, 0.0862], ["Ga", 0.7494, 0.7492, 0.0851], ["As", 0.1301, 0.3853, 0.0384], ["As", 0.3714, 0.1189, 0.0434], ["As", 0.1063, 0.8501, 0.0437], ["As", 0.3705, 0.6354, 0.047], ["As", 0.6101, 0.3618, 0.0473], ["As", 0.8928, 0.1307, 0.0424], ["As", 0.6228, 0.8633, 0.0406], ["As", 0.8734, 0.617, 0.0439], ["Al", 0.9879, 0.2796, 0.9952], ["Ga", 0.2478, 0.9694, 0.0106], ["Al", 0.9665, 0.6966, 0.9834], ["Ga", 0.2291, 0.5516, 0.9991], ["Al", 0.5222, 0.2148, 0.0007], ["Ga", 0.7417, 0.0152, 0.0087], ["Al", 0.485, 0.7405, 0.9953], ["Ga", 0.7626, 0.4605, 0.0121], ["O", 0.1549, 0.7429, 0.5166], ["O", 0.7904, 0.2943, 0.7374], ["B", 0.8669, 0.3032, 0.4858], ["O", 0.9015, 0.6157, 0.9406], ["O", 0.507, 0.8201, 0.9401], ["B", 0.0518, 0.6623, 0.6777], ["Ti", 0.5017, 0.8098, 0.7564], ["B", 0.5946, 0.5335, 0.9502], ["O", 0.6128, 0.9445, 0.8381], ["O", 0.2216, 0.5738, 0.8975], ["O", 0.7726, 0.4167, 0.5846], ["Ti", 0.7417, 0.2001, 0.8488], ["B", 0.7335, 0.0495, 0.9179], ["B", 0.6648, 0.8559, 0.6877], ["B", 0.146, 0.6655, 0.4842], ["O", 0.7528, 0.239, 0.4724], ["O", 0.2623, 0.2796, 0.6201], ["Ti", 0.1691, 0.4551, 0.705], ["O", 0.6903, 0.1269, 0.8007], ["O", 0.274, 0.1461, 0.5274], ["B", 0.0068, 0.4108, 0.7803], ["O", 0.2516, 0.6793, 0.4622], ["Ti", 0.1757, 0.2374, 0.7843], ["O", 0.0155, 0.6728, 0.8699], ["O", 0.075, 0.3425, 0.8053], ["O", 0.244, 0.1491, 0.8236], ["Ti", 0.3227, 0.2994, 0.4954], ["B", 0.3346, 0.0536, 0.547], ["O", 0.4792, 0.4426, 0.8324], ["O", 0.3581, 0.0875, 0.5868], ["B", 0.7081, 0.4803, 0.6599], ["O", 0.8786, 0.379, 0.9793], ["O", 0.2097, 0.5979, 0.7445], ["O", 0.4791, 0.3249, 0.584], ["Ti", 0.1506, 0.1269, 0.9269], ["O", 0.3566, 0.3689, 0.4418], ["Ti", 0.9315, 0.8675, 0.6652], ["Ti", 0.0354, 0.1412, 0.6945], ["Ti", 0.6525, 0.2533, 0.7612], ["O", 0.5993, 0.7249, 0.8849], ["O", 0.4787, 0.9658, 0.7702], ["Ti", 0.9726, 0.7582, 0.8282], ["O", 0.8779, 0.8818, 0.4435], ["Ti", 0.4687, 0.4448, 0.6988], ["O", 0.8763, 0.2785, 0.838], ["O", 0.1046, 0.6306, 0.9695], ["Ti", 0.1697, 0.1622, 0.5797], ["Ti", 0.4781, 0.1346, 0.9129], ["B", 0.1088, 0.6748, 0.7504], ["O", 0.3353, 0.5636, 0.9572], ["Ti", 0.0672, 0.5821, 0.9115], ["O", 0.337, 0.4208, 0.5264], ["B", 0.3198, 0.6032, 0.9192], ["O", 0.4951, 0.2235, 0.7908], ["Ti", 0.6172, 0.1801, 0.4997], ["O", 0.7977, 0.1008, 0.8881], ["O", 0.1842, 0.2465, 0.4662], ["O", 0.0594, 0.228, 0.9529], ["O", 0.4126, 0.5365, 0.7497], ["O", 0.5556, 0.3816, 0.7439], ["O", 0.5643, 0.0639, 0.4673], ["O", 0.5364, 0.5702, 0.5586], ["B", 0.3303, 0.6249, 0.7483], ["O", 0.3989, 0.6799, 0.9005], ["O", 0.5921, 0.5006, 0.6709], ["O", 0.7533, 0.6893, 0.479], ["O", 0.6044, 0.2554, 0.8772], ["O", 0.3404, 0.9452, 0.5318], ["O", 0.8241, 0.0814, 0.559], ["O", 0.0523, 0.7118, 0.7163], ["Ti", 0.3081, 0.8032, 0.5047], ["B", 0.4208, 0.9026, 0.9514], ["O", 0.0827, 0.0183, 0.4705], ["Ti", 0.4234, 0.2261, 0.6147], ["O", 0.0641, 0.0531, 0.8882], ["O", 0.6543, 0.3435, 0.532], ["O", 0.9984, 0.4406, 0.9061], ["B", 0.7638, 0.3769, 0.5455], ["O", 0.7531, 0.461, 0.8824], ["B", 0.8866, 0.9054, 0.9425], ["O", 0.0012, 0.9869, 0.6945], ["O", 0.0458, 0.4377, 0.7425], ["O", 0.5276, 0.4986, 0.4807], ["O", 0.6406, 0.1275, 0.9956], ["O", 0.9164, 0.8393, 0.9739], ["O", 0.7069, 0.3564, 0.8113], ["Ti", 0.5098, 0.435, 0.5303], ["O", 0.7013, 0.4821, 0.9598], ["O", 0.9313, 0.8959, 0.9045], ["O", 0.3999, 0.0035, 0.9329], ["O", 0.4262, 0.092, 0.8537], ["O", 0.1194, 0.1446, 0.6394], ["O", 0.2897, 0.1792, 0.8948], ["O", 0.0957, 0.5524, 0.6707], ["B", 0.5227, 0.6837, 0.5448], ["O", 0.4648, 0.2812, 0.6743], ["O", 0.414, 0.7145, 0.5289], ["O", 0.6062, 0.1661, 0.7142], ["O", 0.5685, 0.7354, 0.7978], ["B", 0.6185, 0.021, 0.6389], ["O", 0.5601, 0.6239, 0.9728], ["O", 0.859, 0.3678, 0.5217], ["O", 0.6037, 0.7905, 0.7152], ["O", 0.8956, 0.4451, 0.7929], ["Ti", 0.0892, 0.1497, 0.4997], ["O", 0.1008, 0.2654, 0.553], ["Ti", 0.5314, 0.0588, 0.8099], ["O", 0.0608, 0.5893, 0.4723], ["O", 0.0038, 0.73, 0.6489], ["O", 0.0807, 0.0414, 0.554], ["B", 0.3134, 0.1406, 0.8565], ["O", 0.7822, 0.8424, 0.6829], ["O", 0.3585, 0.7401, 0.7481], ["B", 0.0034, 0.9558, 0.8777], ["B", 0.5013, 0.7363, 0.908], ["B", 0.8214, 0.3035, 0.6975], ["B", 0.5454, 0.1916, 0.6813], ["O", 0.4772, 0.2604, 0.4996], ["B", 0.8297, 0.3676, 0.8145], ["Ti", 0.766, 0.7274, 0.5307], ["O", 0.071, 0.7041, 0.7868], ["O", 0.8112, 0.7634, 0.826], ["Ti", 0.4379, 0.379, 0.785], ["O", 0.1818, 0.022, 0.9634], ["O", 0.0993, 0.1554, 0.7447], ["Ti", 0.6589, 0.7916, 0.8387], ["O", 0.2887, 0.3379, 0.7648], ["O", 0.9537, 0.2118, 0.4878], ["O", 0.3205, 0.4715, 0.6825], ["O", 0.9293, 0.9362, 0.6174], ["O", 0.6197, 0.105, 0.5489], ["O", 0.3704, 0.8637, 0.9867], ["Ti", 0.5992, 0.4189, 0.8713], ["O", 0.6159, 0.052, 0.918], ["O", 0.8103, 0.6151, 0.5669], ["O", 0.7931, 0.9868, 0.9492], ["O", 0.8899, 0.3808, 0.4491], ["O", 0.3753, 0.8687, 0.4518], ["O", 0.556, 0.1286, 0.6439], ["O", 0.8733, 0.8466, 0.5378], ["O", 0.9049, 0.2263, 0.6835], ["O", 0.6124, 0.7627, 0.5454], ["O", 0.6897, 0.0065, 0.6071], ["Ti", 0.9356, 0.967, 0.5645], ["B", 0.7835, 0.5325, 0.5951], ["Ti", 0.8509, 0.4686, 0.9276], ["O", 0.7604, 0.5605, 0.6348], ["B", 0.1813, 0.2472, 0.6484], ["O", 0.5396, 0.4859, 0.9165], ["O", 0.1493, 0.2993, 0.6832], ["O", 0.0151, 0.9086, 0.8399], ["B", 0.7108, 0.067, 0.5714], ["O", 0.7683, 0.3814, 0.6722], ["O", 0.5995, 0.9402, 0.6677], ["O", 0.4672, 0.2396, 0.9519]]}, "structure_after_r2scan": {"lattice_angstrom": [[11.347, 0.0, 0.0], [0.0, 11.347, 0.0], [0.0, 0.0, 33.059]], "sites_fractional": [["Al", 0.9911, 0.973, 0.429], ["Ga", 0.2489, 0.2743, 0.4125], ["Al", 0.9837, 0.5005, 0.4384], ["Ga", 0.2829, 0.769, 0.4164], ["Al", 0.4765, 0.9813, 0.4364], ["Ga", 0.7787, 0.276, 0.4193], ["Al", 0.473, 0.4749, 0.4316], ["Ga", 0.776, 0.7724, 0.4291], ["As", 0.1089, 0.3989, 0.3831], ["As", 0.3735, 0.119, 0.3874], ["As", 0.1273, 0.8728, 0.3829], ["As", 0.3936, 0.6205, 0.383], ["As", 0.6204, 0.378, 0.3866], ["As", 0.8879, 0.1239, 0.3858], ["As", 0.6205, 0.8785, 0.3907], ["As", 0.8746, 0.6227, 0.3885], ["Al", 0.0021, 0.2534, 0.342], ["Ga", 0.2499, 0.0011, 0.3418], ["Al", 0.9981, 0.7446, 0.3434], ["Ga", 0.2523, 0.5063, 0.3418], ["Al", 0.5001, 0.2463, 0.3436], ["Ga", 0.7486, 0.0018, 0.3452], ["Al", 0.51, 0.7556, 0.3427], ["Ga", 0.7499, 0.5034, 0.3436], ["As", 0.1246, 0.125, 0.3003], ["As", 0.3754, 0.375, 0.3003], ["As", 0.1246, 0.625, 0.3003], ["As", 0.3754, 0.875, 0.3003], ["As", 0.6246, 0.125, 0.3003], ["As", 0.8754, 0.375, 0.3003], ["As", 0.6246, 0.625, 0.3003], ["As", 0.8754, 0.875, 0.3003], ["Al", 0.0, 0.0, 0.2574], ["Ga", 0.25, 0.25, 0.2574], ["Al", 0.0, 0.5, 0.2574], ["Ga", 0.25, 0.75, 0.2574], ["Al", 0.5, 0.0, 0.2574], ["Ga", 0.75, 0.25, 0.2574], ["Al", 0.5, 0.5, 0.2574], ["Ga", 0.75, 0.75, 0.2574], ["As", 0.1246, 0.375, 0.2145], ["As", 0.3754, 0.125, 0.2145], ["As", 0.1246, 0.875, 0.2145], ["As", 0.3754, 0.625, 0.2145], ["As", 0.6246, 0.375, 0.2145], ["As", 0.8754, 0.125, 0.2145], ["As", 0.6246, 0.875, 0.2145], ["As", 0.8754, 0.625, 0.2145], ["Al", 0.0, 0.25, 0.1716], ["Ga", 0.25, 0.0, 0.1716], ["Al", 0.0, 0.75, 0.1716], ["Ga", 0.25, 0.5, 0.1716], ["Al", 0.5, 0.25, 0.1716], ["Ga", 0.75, 0.0, 0.1716], ["Al", 0.5, 0.75, 0.1716], ["Ga", 0.75, 0.5, 0.1716], ["As", 0.1246, 0.125, 0.1287], ["As", 0.3754, 0.375, 0.1287], ["As", 0.1246, 0.625, 0.1287], ["As", 0.3754, 0.875, 0.1287], ["As", 0.6246, 0.125, 0.1287], ["As", 0.8754, 0.375, 0.1287], ["As", 0.6246, 0.625, 0.1287], ["As", 0.8754, 0.875, 0.1287], ["Al", 0.0044, 0.9961, 0.0849], ["Ga", 0.2497, 0.2526, 0.0848], ["Al", 0.0034, 0.4993, 0.0856], ["Ga", 0.2409, 0.7594, 0.0887], ["Al", 0.5036, 0.9938, 0.0843], ["Ga", 0.7542, 0.2438, 0.0862], ["Al", 0.4978, 0.5003, 0.0871], ["Ga", 0.7437, 0.7548, 0.085], ["As", 0.1316, 0.3863, 0.0389], ["As", 0.3703, 0.1195, 0.0433], ["As", 0.1038, 0.85, 0.0426], ["As", 0.3735, 0.6378, 0.0499], ["As", 0.6087, 0.3596, 0.0464], ["As", 0.8915, 0.131, 0.0411], ["As", 0.6142, 0.8589, 0.0384], ["As", 0.869, 0.6194, 0.0447], ["Al", 0.9893, 0.282, 0.9961], ["Ga", 0.2457, 0.9725, 0.0106], ["Al", 0.9647, 0.6994, 0.9856], ["Ga", 0.2265, 0.5625, 0.0039], ["Al", 0.5211, 0.2119, 0.0003], ["Ga", 0.7339, 0.0149, 0.0108], ["Al", 0.4499, 0.7195, 0.9879], ["Ga", 0.7605, 0.4628, 0.0129], ["O", 0.1445, 0.7518, 0.5162], ["O", 0.7843, 0.321, 0.7372], ["B", 0.8621, 0.3038, 0.4879], ["O", 0.9012, 0.6118, 0.9426], ["O", 0.4908, 0.8123, 0.9368], ["B", 0.0522, 0.6922, 0.6853], ["Ti", 0.5049, 0.819, 0.7548], ["B", 0.5929, 0.5308, 0.951], ["O", 0.6186, 0.9554, 0.8359], ["O", 0.2265, 0.5568, 0.9049], ["O", 0.7653, 0.4492, 0.5824], ["Ti", 0.7387, 0.2041, 0.8492], ["B", 0.728, 0.0478, 0.9173], ["B", 0.6517, 0.8669, 0.6848], ["B", 0.138, 0.6715, 0.4844], ["O", 0.7465, 0.2412, 0.4746], ["O", 0.2576, 0.3042, 0.621], ["Ti", 0.1641, 0.475, 0.7074], ["O", 0.689, 0.1387, 0.7989], ["O", 0.2675, 0.1536, 0.5243], ["B", 0.0021, 0.4256, 0.7828], ["O", 0.2442, 0.6858, 0.463], ["Ti", 0.1683, 0.2506, 0.7834], ["O", 0.0284, 0.6846, 0.8772], ["O", 0.0705, 0.3545, 0.8068], ["O", 0.2405, 0.1598, 0.8214], ["Ti", 0.3148, 0.3167, 0.4947], ["B", 0.3223, 0.0644, 0.5471], ["O", 0.4718, 0.4444, 0.8331], ["O", 0.3423, 0.1097, 0.5863], ["B", 0.7004, 0.5118, 0.6594], ["O", 0.8789, 0.3804, 0.9794], ["O", 0.2107, 0.6073, 0.7502], ["O", 0.4721, 0.3406, 0.5842], ["Ti", 0.151, 0.1348, 0.927], ["O", 0.3545, 0.3772, 0.4415], ["Ti", 0.9174, 0.8982, 0.66], ["Ti", 0.0236, 0.1696, 0.6919], ["Ti", 0.6511, 0.2682, 0.7611], ["O", 0.5933, 0.7341, 0.8808], ["O", 0.4835, 0.9761, 0.7664], ["Ti", 0.9778, 0.7646, 0.835], ["O", 0.8812, 0.883, 0.4424], ["Ti", 0.4661, 0.4616, 0.7], ["O", 0.8703, 0.288, 0.8387], ["O", 0.1011, 0.6274, 0.9721], ["Ti", 0.1668, 0.1925, 0.5764], ["Ti", 0.4728, 0.1335, 0.9118], ["B", 0.1102, 0.6829, 0.7574], ["O", 0.3344, 0.6305, 0.9602], ["Ti", 0.0683, 0.5763, 0.9158], ["O", 0.3359, 0.4404, 0.5247], ["B", 0.3187, 0.62, 0.9192], ["O", 0.4924, 0.2313, 0.7893], ["Ti", 0.6069, 0.1894, 0.5011], ["O", 0.792, 0.1037, 0.8878], ["O", 0.1773, 0.2616, 0.465], ["O", 0.0676, 0.2402, 0.9534], ["O", 0.4134, 0.5488, 0.7525], ["O", 0.5502, 0.394, 0.7442], ["O", 0.5562, 0.0708, 0.4698], ["O", 0.5357, 0.5849, 0.5571], ["B", 0.3307, 0.6361, 0.7511], ["O", 0.3939, 0.678, 0.8925], ["O", 0.5839, 0.525, 0.6714], ["O", 0.7446, 0.7053, 0.4796], ["O", 0.5995, 0.2565, 0.876], ["O", 0.3239, 0.9529, 0.5352], ["O", 0.7995, 0.1178, 0.5636], ["O", 0.0568, 0.7322, 0.7248], ["Ti", 0.2975, 0.8126, 0.5054], ["B", 0.4131, 0.9018, 0.9499], ["O", 0.0867, 0.0246, 0.4666], ["Ti", 0.4145, 0.2434, 0.6147], ["O", 0.0573, 0.0663, 0.8889], ["O", 0.6491, 0.3548, 0.5333], ["O", 0.9947, 0.4408, 0.9056], ["B", 0.7584, 0.3926, 0.5457], ["O", 0.747, 0.4609, 0.8828], ["B", 0.8831, 0.9068, 0.9408], ["O", 0.9806, 0.0175, 0.6899], ["O", 0.0414, 0.4555, 0.7453], ["O", 0.5284, 0.5086, 0.479], ["O", 0.6416, 0.1292, 0.9923], ["O", 0.9167, 0.8384, 0.971], ["O", 0.7011, 0.3676, 0.8115], ["Ti", 0.5071, 0.4499, 0.5283], ["O", 0.6986, 0.4766, 0.9595], ["O", 0.9291, 0.9027, 0.9025], ["O", 0.3937, 0.0013, 0.9302], ["O", 0.4218, 0.0914, 0.8501], ["O", 0.1052, 0.1757, 0.6373], ["O", 0.2903, 0.1807, 0.8926], ["O", 0.0943, 0.5826, 0.6758], ["B", 0.515, 0.698, 0.5441], ["O", 0.4633, 0.3019, 0.6745], ["O", 0.4033, 0.7243, 0.5302], ["O", 0.6053, 0.184, 0.7132], ["O", 0.5776, 0.7436, 0.7947], ["B", 0.5972, 0.0308, 0.6398], ["O", 0.5617, 0.6198, 0.9744], ["O", 0.8554, 0.3695, 0.5239], ["O", 0.6023, 0.7933, 0.7126], ["O", 0.8912, 0.4594, 0.796], ["Ti", 0.0894, 0.1539, 0.4957], ["O", 0.1215, 0.3036, 0.5485], ["Ti", 0.5316, 0.0672, 0.8075], ["O", 0.0546, 0.5926, 0.4732], ["O", 0.0046, 0.7638, 0.6574], ["O", 0.065, 0.078, 0.5521], ["B", 0.3111, 0.1447, 0.8539], ["O", 0.7684, 0.8682, 0.6772], ["O", 0.3591, 0.7515, 0.7491], ["B", 0.0034, 0.9662, 0.8778], ["B", 0.4923, 0.7404, 0.9023], ["B", 0.815, 0.3363, 0.6976], ["B", 0.539, 0.2086, 0.6815], ["O", 0.4697, 0.2741, 0.5003], ["B", 0.8235, 0.3796, 0.8163], ["Ti", 0.7552, 0.7569, 0.5291], ["O", 0.0713, 0.6998, 0.7947], ["O", 0.816, 0.768, 0.83], ["Ti", 0.4324, 0.3872, 0.7854], ["O", 0.18, 0.0286, 0.9629], ["O", 0.09, 0.177, 0.7422], ["Ti", 0.6619, 0.8021, 0.8369], ["O", 0.2816, 0.3503, 0.7643], ["O", 0.9466, 0.2096, 0.4905], ["O", 0.3158, 0.4909, 0.6861], ["O", 0.9256, 0.9526, 0.6102], ["O", 0.5937, 0.1175, 0.552], ["O", 0.3647, 0.8666, 0.9857], ["Ti", 0.5948, 0.4214, 0.8721], ["O", 0.6104, 0.0496, 0.9158], ["O", 0.8062, 0.6504, 0.5668], ["O", 0.787, 0.9833, 0.9476], ["O", 0.8875, 0.3801, 0.4513], ["O", 0.3689, 0.8755, 0.4539], ["O", 0.5373, 0.1391, 0.6456], ["O", 0.8486, 0.8925, 0.5322], ["O", 0.895, 0.2571, 0.6824], ["O", 0.6009, 0.7819, 0.5444], ["O", 0.6728, 0.0204, 0.6093], ["Ti", 0.9154, 0.0076, 0.5595], ["B", 0.7738, 0.5648, 0.593], ["Ti", 0.8486, 0.4668, 0.9291], ["O", 0.7458, 0.5915, 0.6329], ["B", 0.1715, 0.2736, 0.6473], ["O", 0.5327, 0.4854, 0.9175], ["O", 0.1402, 0.3251, 0.6826], ["O", 0.0234, 0.9167, 0.8403], ["B", 0.6873, 0.0877, 0.5743], ["O", 0.7681, 0.4207, 0.6735], ["O", 0.5751, 0.9469, 0.6675], ["O", 0.4633, 0.2355, 0.9511]]}, "definitions": "The barrier for holes is the channel's valence edge less the insulator's, and that for electrons is the insulator's conduction edge less the channel's. By our own rule, the glass's valence edge passes over one filled level for every 20 anions, which in oxides usually puts it 0.2 to 0.7 eV under the highest, and with nitrogen can put it further. Its conduction edge passes over up to as many empty levels that are spread over fewer than ten atoms.", "run_times": ["r²SCAN and HSE06 on the channel's crystal in our DFT code (8 atoms): 41 s on 16 vCPUs (AMD EPYC).", "melt, quench and vibrations of the glass with PET-MAD, 6 runs (110 atoms): 1,914 to 2,860 s each on 4 vCPUs (AMD EPYC).", "r²SCAN relaxation of the glass in our DFT code, 6 runs (110 atoms): 242 to 987 s each on 16 vCPUs (AMD EPYC, Intel Xeon).", "levels of the glass in our DFT code, once with HSE06 and twice with dielectric-dependent PBE0, 6 runs (110 atoms): 272 to 730 s each on 16 vCPUs (AMD EPYC, Intel Xeon).", "melt and quench of the insulator on the channel with PET-MAD, 10 runs (243 atoms): 1,064 to 1,293 s each on 16 vCPUs (AMD EPYC).", "r²SCAN relaxation of the stack in our DFT code, 10 runs (243 atoms): 284 to 983 s each on 16 vCPUs (Intel Xeon)."]}